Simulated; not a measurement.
{"formula": "YNi2Ge2", "space_group": "P4/nmm", "property": "optical response and colour of a metal", "method": {"name": "r²SCAN", "program": "dft", "known_error": "In our tests on 21 metals, its reflectance near 633 nm missed the measured one by 4 percentage points in the median, but by 19 to 28 in copper, TiN and AuAl₂, and in an earlier test by 38 in VN."}, "notes": ["The spectrum is that of independent particles, without local fields or spin–orbit coupling. The free electrons' damping isn't calculated, but taken as 0.1 eV. The transitions between bands are smeared by 0.1 eV, and their lifetimes, which would smooth peaks and dips, are left out.", "A reflectance is a flat surface's at normal incidence, and the colour is that of its mirror reflection in daylight. They and ε are means over polarisations. The film is free-standing and has that mean ε, and the sunlight is AM1.5G. The sphere is far smaller than the wavelength, and a value for a range is a mean over photon energy. The dip is the lowest clear local minimum from 390 to 750 nm, and its place is only rough.", "The lowest plasmon is taken as the first energy at which ε₁ rises through zero with an ε₂ under 2, or under 5 if that zero is sharp. The strongest peak of energy loss can lie far higher. Over 8 eV ε₁ often grazes zero, so the plasmon can be many eV wide, and another zero could have counted. Its energy hasn't been tested against measurement."], "caution": "The crystal's structure or ground state is in some doubt; see the notes after the results.", "values": {"unscreened_plasma_energy_of_free_electrons_eV": 4.8, "least_unscreened_plasma_energy_over_polarisations_eV": 3.9, "polarisation_of_plasmon_and_onset": "across c", "lowest_plasmon_eV": 16.57, "interband_onset_eV": null, "reflectance_percent": {"450 nm": 40, "550 nm": 43, "633 nm": 53, "650 nm": 56}, "permittivity_at_633_nm": {"ε1": -3.9, "ε2": 11}, "dip_in_reflectance": {"wavelength_nm": 410, "reflectance_percent": 36}, "interband_ε2": {"0.5 eV": 61, "0.75 eV": 36, "1 eV": 26, "1.25 eV": 20, "1.5 eV": 16, "2 eV": 10, "3 eV": 8.9, "5 eV": 9.9}, "plasmonic_quality_−ε1/ε2_at_633_nm": 0.36, "colour_CIELAB": {"L*": 72, "a*": 2, "b*": 5, "C*": 5}, "sunlight_absorbed_by_an_opaque_piece_percent": 42, "daylight_through_a_10_nm_film_percent": 38, "width_of_hyperbolic_range_eV": 0.0, "absorption_of_a_small_sphere_in_water_um2_per_um3": {"400 to 700 nm": 22, "700 to 1350 nm": 6.6}, "mean_interband_ε2_from_800_to_2500_nm": 29}, "structure": {"origin_choice": 2, "cell": {"a": 4.047, "c": 9.609}, "sites": [["Y", "2c", 0.25, 0.25, 0.2484], ["Ni", "2a", 0.75, 0.25, 0], ["Ni", "2c", 0.25, 0.25, 0.6261], ["Ge", "2b", 0.75, 0.25, 0.5], ["Ge", "2c", 0.25, 0.25, 0.8699]], "relaxed_in": "r²SCAN", "starting_structure": "a calculated one from the Alexandria database"}, "ground_state": {"method": "r²SCAN", "program": "dft", "energy_above_hull_meV_per_atom": 6, "magnetic_order": "none"}, "notes_on_the_results": {"notes": ["The free electrons' plasma energy is 4.80 eV (5.2 across c and 3.9 along c). The plasmon is given for light polarised across c, where the crystal conducts best. That polarisation's ε₁ first rises through zero at 2.14 eV, but with an ε₂ of 12 that is too damped to count as a plasmon. The lowest zero that is sharp, or has little loss, is the plasmon at 16.57 eV.", "Up to 8 eV, the mean ε₂ of the transitions between bands has a local peak of 11 at 3.5 eV. For light polarised across c, the ε₂ of the transitions between bands is already over 1 at 0.3 eV, the lowest energy that is looked at, so no onset is given. A clear window, in which it stays under 1 just above the plasmon, is looked for only where the plasmon lies under 5 eV.", "At 633 nm, depending on the polarisation, it reflects 54% across c and 50% along c, a contrast of 3 points by the unrounded values.", "Between 0.5 and 5 eV, a small sphere of it in water absorbs with its most prominent peak at 2.04 eV, where its cross-section for each volume is 22 μm² per μm³ and ε is −1.7 + 7.2i for the polarisation that absorbs most. By 5 eV that cross-section has risen further, to 48. The sphere's plasmon needs ε₁ near −3.5 and a small ε₂.", "From 4.39 eV to 5.00 eV, ε₁ is negative for one polarisation and positive for another, and that is the widest of several such stretches. But to count as hyperbolic it has to be larger in size than ε₂ in both, and no such range is 0.05 eV wide. Within that stretch it comes nearest at 4.68 eV, where ε is 2.7 + 12i across c and −0.76 + 9.0i along c.", "The remaining notes are on the crystal's structure and ground state.", "The crystal lies 6 meV per atom above another structure of this formula, one from the Materials Project in space group I4/mmm."]}, "run_times": {"this_property": ["r²SCAN single point with independent-particle optics (10 atoms, 384 k-points, 192-point k-mesh for the optics, 156 bands, k·p interpolation between the k-points): 87 s on 4 vCPUs (AMD EPYC)."]}}